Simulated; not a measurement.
{"formula": "AgBiSe2", "space_group": "R-3m", "property": "point defect", "of": {"defect": "Tm on Bi's site"}, "method": {"name": "HSE06 supercell at one k-point, with the atoms held where r²SCAN left them after a search in PBEsol, and corrected for its size, with the 4f electrons of Tm held in the core, as many as Tm³⁺ has", "program": "VASP 6.6.1, with our DFT code for the band gap and the permittivities, and pydefect 0.10.1 for the correction", "known_error": "This sort of defect wasn't checked systematically, but donors' levels deeper than 0.1 eV were 0.3 eV from measured ones on average, and anion vacancies' 0.5 eV; any level at which the 4f shell of Tm gains or loses an electron is missing, and so is any charge that needs one."}, "notes": ["Charges from +2 to −2 were calculated, in a supercell of 48 atoms whose images lie 10.9 Å apart. There, at one mean-value k-point, away from Γ, VASP relaxed 15 defect structures with PBEsol, and then, with r²SCAN, the best at each charge that the defect held. A relaxation stops, often at its first step in the second functional, once it is predicted to gain under 4 meV more in the first or 8 meV in the second, and that gain is counted. One that runs out of steps may have up to 50 meV left. The size correction (after Kumagai and Oba) uses a static permittivity of 41 to 105 by axis.", "The 4f electrons of Tm are held in the core, so any band edge, level or trapping that they would bring is left out.", "An electron that might trap itself beside it wasn't sought. Only the nearest neighbours are listed, so longer bonds may be left out.", "The remaining notes are on the crystal's structure and ground state.", "A measured crystal that otherwise matches it is reported with a distortion to a lower symmetry, which the calculated one lacks.", "r²SCAN puts Cu's and Ag's filled d levels too high, so such a compound's gap is typically 0.6 to 1.1 eV too narrow, and can close.", "With spin–orbit coupling a gap in r²SCAN is usually too narrow, so it needn't be nearer the real one than the gap without."], "caution": "The crystal's structure or ground state is in some doubt; see the notes after the results.", "structure": {"cell": {"a": 4.171, "c": 19.801}, "sites": [["Ag", "3a", 0, 0, 0], ["Bi", "3b", 0, 0, 0.5], ["Se", "6c", 0, 0, 0.2538]], "relaxed_in": "r²SCAN", "starting_structure": "a measured one from the Crystallography Open Database"}, "values": {"host_band_gap_eV": 0.72, "stable_charges": [0], "transition_levels": []}, "ground_state": {"method": "r²SCAN", "program": "our DFT code", "energy_above_hull_meV_per_atom": 0, "magnetic_order": "none"}, "notes_on_the_results": {"notes": ["VASP then ran HSE06 on one of the defect's structures and on the perfect cell, with the atoms held. Those are the states that were stable in r²SCAN or might become so, and the hybrid hasn't tested any other charge. The valence-band top is the perfect cell's highest level, moved by r²SCAN's step from its k-point to the true top, and the gap of 0.7 eV is HSE06's by our DFT code. These values leave out spin–orbit coupling, which narrows the ground state's gap by 0.28 eV.", "The defect is neutral at every Fermi level, with no level found in the gap. No positive state was found to be stable in the gap. No negative state was found to be stable in the gap.", "Counting from the valence-band top, the study from r²SCAN's energies, in the same gap, has no level in the gap.", "At a charge of 0, it has 6 Se at 2.87 Å, where Bi had 6 Se at 2.96 Å.", "The remaining notes are on the crystal's structure and ground state.", "The crystal's relaxation began in space group P-3m1 with 12 atoms in the primitive cell, and ended within 0.03 Å of the higher symmetry of space group R-3m.", "Learned potentials relaxed some other structures of this formula and put them higher, and DFT didn't calculate them, so one may still be lower."]}, "run_times": {"this_property": ["Our DFT code, HSE06 single point with band energies (4 atoms, 196 k-points, bands at 7 k-points): 80 s on 16 vCPUs (AMD EPYC).", "Our DFT code, HSE06 single point (4 atoms, 196 k-points): 23 s on 16 vCPUs (AMD EPYC).", "Our DFT code, r²SCAN single point with band energies (4 atoms, 196 k-points, bands at 4 k-points): 7 s on 4 vCPUs (AMD EPYC).", "Our DFT code, r²SCAN DFPT Γ-point phonons, permittivity and Born charges with their ground state (4 atoms, 256 k-points, 1,372-point k-mesh for the density and further k-points of its own for the field's response): 53 s on 16 vCPUs (AMD EPYC).", "pydefect, finite-size charge corrections, 12 runs: 2 to 3 s each on 4 vCPUs, summing to 29 s.", "Its runs, timed or not, include those on the perfect crystal, and the semilocal search for the defect's structures."]}}